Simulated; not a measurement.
{"formula": "CePt4P2", "space_group": "Pnma", "property": "magnetic ordering temperature, exchange couplings and magnons", "method": {"name": "r²SCAN linear response, with a classical Monte Carlo", "program": "The DFT code and UppASD 6.0.2"}, "notes": ["The spins are turned slightly, with all the electrons free to relax, and the energy is mapped on E = −Σ J e·e over pairs of unit vectors, so a positive J favours parallel spins.", "The response is on a k-mesh of 216 points, with 292 empty bands and a smearing of 0.1 eV.", "The Curie–Weiss temperature is much rougher than an ordering temperature, and can have the wrong sign where couplings compete.", "The remaining notes are on the crystal's structure and ground state.", "r²SCAN leaves the 4f electron of trivalent Ce at the Fermi level, which can make an insulator a metal. A partly filled 4f shell has several states in r²SCAN, and a calculation can end in one that is up to 0.1 eV per atom above the lowest.", "r²SCAN can give a metal moments that are too large, or that the real one lacks, and can choose the wrong order."], "caution": "Some of these results are doubtful; see the notes after them.", "values": {"neel_temperature_K": null}, "structure": {"cell": {"a": 7.344, "b": 4.17, "c": 15.636}, "sites": [["Ce", "4c", 0.1532, 0.25, 0.1804], ["Pt", "4c", 0.015, 0.25, 0.6816], ["Pt", "4c", 0.0248, 0.25, 0.9416], ["Pt", "4c", 0.2455, 0.25, 0.374], ["Pt", "4c", 0.3719, 0.25, -0.0033], ["P", "4c", 0.1852, 0.25, 0.8072], ["P", "4c", 0.2071, 0.25, 0.5558]], "relaxed_in": "r²SCAN", "starting_structure": "a measured one from the Crystallography Open Database"}, "ground_state": {"method": "r²SCAN", "program": "dft", "energy_above_hull_meV_per_atom": 15, "magnetic_order": "antiferromagnetic", "kind_of_order_is_decided_in_this_method": false}, "notes_on_the_results": {"notes": ["Because of the f moments of Ce, none of the figures below is given as a value.", "In this calculation it is a metal. Its spins are Ce 0.90 μB, with what they induce around them. Spin–orbit coupling is left out, and the functional describes the f moments of Ce badly, so what follows may be far from the truth.", "The chief couplings in meV, each with the first atom's number of such neighbours and how their spins lie: Ce–Ce +0.21 (2 at 4.17 Å, parallel), −0.14 (2 at 4.27 Å, opposed), −0.14 (4 at 5.97 Å, opposed), −0.11 (2 at 6.42 Å, opposed), −0.28 (2 at 7.88 Å, opposed), −0.09 (4 at 8.22 Å, parallel).", "All of one atom's couplings add up to: Ce +1.89 meV. In such a sum each counts as positive where it favours this order. The model fades them out between 7 and 14 Å, and each sum is of the faded ones, though the chief couplings are given whole. In the model, parallel spins lie 1.8 meV per spin above this order, with the structure held.", "In the model this order is stable against every small turn, so no spiral, canting or other order lies lower.", "In a classical Monte Carlo (UppASD) it orders at 5.4 K, against 7.3 K in mean field. Moments this small change their size as they turn, which the model leaves out, so the temperatures may be wrong by a factor of two or more. The Curie–Weiss temperature is −6.9 K.", "Magnons, by UppASD's linear spin-wave theory without anisotropy: their band is 5.3 meV wide, and long waves travel at 2.8 km/s in the fastest direction and 1.2 in the slowest. The higher magnons would be broadened by the electrons' spin flips. The model holds these small moments at a fixed size, so its magnons may be far off.", "The remaining notes are on the crystal's structure and ground state.", "The magnetic order is undecided, since the lowest states are too close to rank with confidence."]}, "run_times": {"this_property": ["r²SCAN single point (28 atoms, 30 k-points, spin-polarised, light settings): 50 s on 16 vCPUs (Intel Xeon).", "r²SCAN single point with exchange couplings (28 atoms, 216 k-points, spin-polarised): 86 min on 32 vCPUs (Intel Xeon).", "UppASD, classical Heisenberg Monte Carlo temperature scan with the model's ground state and spin waves (4 spins and 192 couplings per cell, supercells of some thousands of spins): 23 s on 16 vCPUs (Intel Xeon).", "Together these used 46 vCPU-hours."]}}